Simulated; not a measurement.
{"material": "amorphous Ge₁₅Sb₁₃Te₇₂", "nominal_atomic_percent": {"Ge": 15.0, "Sb": 13.0, "Te": 72.0}, "how_its_cells_were_made": "A learned potential (a NEP) cooled 6 melts of about 100 atoms (starting temperature 1200 K) at 0.7 K/ps, under 0.3 GPa, and another, PET-MAD, annealed them. VASP, in r²SCAN+rVV10 without spin, then relaxed each glass's atoms and volume at 0 K. The melts were cooled under a load, which was chosen to bring six trial glasses near their measured densities. So fast a quench leaves more disorder than a real glass has, and the composition may really crystallise or unmix.", "cell": "Number 1 of 6. One cell's values scatter about the glass's.", "atoms_in_the_cell": {"Ge": 15, "Sb": 12, "Te": 70}, "structure": {"method": "A learned potential's quench, last relaxed in r²SCAN+rVV10 by our DFT code.", "cubic_cell_side_angstrom": 14.858, "positions_angstrom": {"Ge": [[6.4, 6.31, 9.06], [1.08, 11.15, 6.92], [2.74, 5.1, 11.57], [6.53, 4.25, 13.23], [7.59, 11.73, 0.76], [10.47, 6.48, 7.19], [2.0, 9.49, 3.12], [1.48, 13.06, 11.08], [10.12, 9.03, 1.88], [11.54, 10.53, 9.88], [5.65, 5.95, 1.48], [0.21, 9.87, 10.44], [3.08, 3.5, 1.01], [7.54, 10.24, 8.34], [0.79, 13.07, 3.58]], "Sb": [[8.01, 3.35, 6.93], [12.95, 6.65, 3.83], [8.74, 7.44, 10.49], [4.17, 1.32, 12.33], [9.14, 14.19, 8.21], [11.52, 11.13, 13.59], [7.96, 8.55, 3.54], [13.81, 6.25, 10.05], [0.2, 0.15, 0.05], [0.05, 0.37, 7.25], [8.46, 2.51, 2.04], [14.57, 2.23, 10.98]], "Te": [[12.8, 1.93, 8.44], [6.41, 2.18, 4.25], [7.28, 0.33, 11.68], [1.16, 4.52, 9.32], [3.35, 11.55, 2.18], [12.74, 5.09, 6.39], [1.29, 8.16, 1.03], [5.49, 12.82, 10.47], [2.48, 13.38, 5.99], [5.51, 2.01, 0.0], [13.78, 9.3, 8.26], [12.54, 4.3, 11.7], [9.76, 4.43, 8.9], [13.19, 0.34, 12.81], [0.64, 4.89, 1.99], [7.28, 9.89, 10.87], [1.99, 0.37, 9.7], [0.01, 10.52, 4.47], [1.77, 10.59, 14.39], [7.09, 1.23, 9.03], [4.01, 5.71, 14.33], [8.83, 2.83, 12.21], [8.5, 14.09, 0.23], [1.72, 2.76, 13.19], [4.31, 9.64, 13.42], [4.41, 4.54, 3.27], [3.48, 9.49, 6.81], [4.44, 14.72, 1.67], [10.43, 2.4, 14.44], [10.04, 10.66, 7.67], [2.33, 1.13, 2.89], [13.35, 14.13, 4.84], [9.98, 12.34, 11.46], [8.96, 5.39, 5.08], [11.42, 10.92, 3.16], [14.32, 2.85, 3.53], [7.01, 6.85, 12.65], [11.29, 14.62, 10.02], [2.48, 13.5, 13.46], [12.5, 8.24, 1.03], [13.89, 12.09, 11.34], [4.61, 12.11, 4.63], [14.21, 12.43, 1.0], [0.27, 6.59, 5.68], [13.5, 12.68, 7.33], [10.23, 1.1, 6.24], [0.32, 7.78, 12.04], [10.59, 3.55, 3.68], [9.02, 9.84, 14.42], [11.6, 5.67, 0.3], [4.09, 2.38, 7.34], [2.35, 7.35, 8.32], [3.2, 7.75, 4.64], [12.78, 1.28, 1.89], [5.63, 11.95, 13.87], [8.06, 5.14, 0.93], [1.98, 2.74, 5.7], [11.28, 8.37, 11.51], [5.98, 12.32, 7.84], [4.27, 7.41, 10.33], [8.21, 0.03, 4.57], [11.43, 8.73, 5.06], [2.58, 10.93, 10.01], [5.02, 3.67, 10.89], [5.85, 8.53, 1.72], [7.66, 11.35, 3.41], [14.03, 4.62, 14.31], [11.26, 13.2, 0.76], [6.88, 8.05, 6.99], [5.42, 4.91, 6.93]]}}, "density": {"method": "The volume that VASP's r²SCAN+rVV10 gave after the learned potential's quench.", "known_error": "It was about 4% under the measured density in 32 chalcogenide glasses and films.", "g_per_cm3": 5.81}, "thermal_conductivity": {"method": "Calculated by the harmonic theory of Allen and Feldman, in r²SCAN+rVV10 without spin, by our plane-wave PAW DFT code. That relaxed the cell's atoms again at its volume, to 0.003 eV/Å, and found its force constants by perturbation theory, at 300 eV and Γ. They were interpolated to 4×4×4 wavevectors. The long-ranged forces of the Born charges are left out in this cell, where the filled and empty levels at that k-point, which may be a defect's, lie within 0.5 eV, and the levels there are smeared by 0.05 eV. A mode's diffusivity sums its couplings to the others by the heat flux, and we gave that sum's delta function a Gaussian's standard deviation of 0.27 meV, which is four spacings of the lower half of the modes. The modes have Bose–Einstein statistics, and the structure is frozen at every temperature. Anharmonicity, the long free paths of sound waves, any electrons' heat and a film's interfaces are left out.", "known_error": "It usually reads low, and it failed its check on changes. For about 35 chalcogenide glasses and films at room temperature, it gave a median of about 0.75 of the measured value, and 0.6 to 1.15 for eight in ten. Most bulk selenides read about 0.7, as did Ge₂Sb₂Te₅, the best-measured film, while one laboratory's films and two Te-rich glasses mostly read high. It followed the changes among bulk Ge–Ga–Se glasses, but among like tellurides it did worse than assuming none. Other temperatures are unchecked, and many such glasses soften or crystallise below 600 K.", "cautions": ["Some of these results are doubtful; see the notes after them."], "at_300_k_w_per_m_k": 0.158, "along_x_y_and_z_at_300_k_w_per_m_k": [0.164, 0.153, 0.156], "by_temperature_w_per_m_k": {"100 K": 0.149, "150 K": 0.154, "200 K": 0.156, "250 K": 0.157, "300 K": 0.158, "400 K": 0.158, "500 K": 0.159, "600 K": 0.159}, "notes_on_the_results": {"cautions": ["In this cell, the Bragg reflections are near or over our limit for a glass, so there may be some crystalline order."]}}, "run_times": ["r²SCAN+rVV10 relaxation, perturbation theory and Allen–Feldman sums in our DFT code (97 atoms): 1,181 s on 16 vCPUs (AMD EPYC)."]}